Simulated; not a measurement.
{"formula": "TlBSe3", "space_group": "Cc", "property": "band gap under pressure", "method": {"name": "r²SCAN, from cells of slightly less and more volume with the shape and atoms relaxed, at 0 K", "program": "dft", "known_error": "In our tests of r²SCAN on nine mostly stiff crystals without moments, the gap's dE/d ln V was on average 1.0 eV from the measured one and its dE/dP 7 meV per GPa, though a soft crystal's error per GPa can be many times that."}, "notes": ["The slopes leave out spin–orbit coupling, which can change them."], "caution": "Some of these results are doubtful; see the notes after them.", "structure": {"cell": {"a": 7.366, "b": 12.324, "c": 6.207, "beta": 116.77}, "sites": [["Tl", "4a", 0, 0.169, 0], ["B", "4a", 0.0341, 0.4774, 0.5981], ["Se", "4a", 0.208, 0.4481, 0.9583], ["Se", "4a", 0.2748, 0.066, 0.5415], ["Se", "4a", 0.4214, 0.1643, 0.9096]], "relaxed_in": "r²SCAN", "starting_structure": "a measured one from the Crystallography Open Database"}, "values": {"gap_slope_with_pressure_meV_per_GPa": -90.1, "gap_slope_with_log_volume_eV": 1.74, "least_direct_gap_slope_with_log_volume_eV": 0.83, "hydrostatic_bulk_modulus_GPa": 19.3}, "ground_state": {"method": "r²SCAN", "program": "dft", "energy_above_hull_meV_per_atom": 5, "band_gap_eV": 1.15, "band_gap_with_spin_orbit_eV": 1.07, "magnetic_order": "none"}, "notes_on_the_results": {"notes": ["With 2% less and more volume (steps of 0.02 in ln V), and the shape and atoms relaxed, the pressure changes by +0.42 and −0.35 GPa, which is a bulk modulus of 19.3 GPa. Each 1% of volume changes a by 0.30%, b by 0.44% and c by 0.10%, and the angles too.", "The r²SCAN gap changes by −35 meV when squeezed and by +35 meV when stretched, so dE/d ln V is 1.74 eV and dE/dP is −90.1 meV per GPa.", "The least direct gap changes by −16 meV when squeezed and by +17 meV when stretched, so its dE/d ln V is 0.83 eV and its dE/dP is −43.1 meV per GPa.", "A slope of under 1 eV in the volume is within the method's error, so even its sign is unsure.", "The remaining notes are on the crystal's structure and ground state.", "An estimate puts this formula's other structure higher. It rests on a stored DFT result in the DFT code's r²SCAN+rVV10, shifted by a fit to the scale of the DFT code's r²SCAN. Only the shift depends on a structure that a learned potential relaxed.", "Without spin–orbit coupling, a narrow gap in r²SCAN of a compound of Sb, Te, Hg or Tl can be too wide as well as too narrow."]}, "run_times": {"this_property": ["r²SCAN relaxation in a fixed cell, 9 runs (10 atoms, 150 k-points): from 15 s (2 steps) to 63 s (6 steps) on 16 vCPUs (AMD EPYC), summing to 4.4 min.", "r²SCAN single point with band energies, 3 runs (10 atoms, bands at 47 k-points): from 22 s (40 k-points) to 27 s (36 k-points) on 4 vCPUs (AMD EPYC), summing to 73 s.", "Together these used 76 vCPU-minutes."]}}